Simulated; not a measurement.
{"formula": "LaCrTaO6", "space_group": "P-31c", "property": "electric field gradients and quadrupole couplings", "method": {"name": "r²SCAN+U (U = 1 eV on Cr)", "program": "dft", "known_error": "In our tests on 74 crystals, none a known magnet or with a U, 83 quadrupole couplings lay typically 10% from the measured ones, but small ones can be far off, and in four salts with nearly degenerate d orbitals Fe's Mössbauer splittings were mostly 1.6 to 3 times too large."}, "notes": ["The gradients are for atoms at rest. Vzz is the tensor's principal value of largest size. A coupling is the size of eQVzz/h, for the isotope's tabulated quadrupole moment Q (Stone, IAEA, INDC(NDS)-0833, 2021).", "Spin–orbit coupling is left out, which can move the gradients at and beside Ta. In our tests it moved some heavy elements' by next to nothing, and Bi's in Bi₂Se₃ by over half.", "The gradients are those of the magnetic state, whose order, uneven filling of the orbitals or slight distortion can give a site a gradient or an asymmetry that the structure's symmetry forbids. Where it makes a site's atoms differ, the largest is given. An NQR line leaves out the hyperfine field of that order, which would split it.", "The remaining notes are on the crystal's structure and ground state.", "r²SCAN+U can choose the wrong magnetic order, or give one to a crystal that really has none."], "caution": "The crystal's structure or ground state is in some doubt; see the notes after the results.", "values": {"sites": {"La": {"Vzz_1e21_V_per_m2": -9.44, "asymmetry": 0.0, "Vzz_axis": "along c", "isotope": "139La", "quadrupole_coupling_size_MHz": 47.0, "highest_NQR_line_MHz": 10.1}, "Cr": {"Vzz_1e21_V_per_m2": 9.96, "asymmetry": 0.0, "isotope": "53Cr", "quadrupole_coupling_size_MHz": 36.1, "highest_NQR_line_MHz": 18.1}, "Ta": {"Vzz_1e21_V_per_m2": 9.75, "asymmetry": 0.0, "isotope": "181Ta", "quadrupole_coupling_size_MHz": 747, "highest_NQR_line_MHz": 160}, "O": {"Vzz_1e21_V_per_m2": 3.29, "asymmetry": 0.2, "isotope": "17O", "quadrupole_coupling_size_MHz": 2.03, "highest_NQR_line_MHz": 0.605}}}, "structure": {"cell": {"a": 5.148, "c": 10.386}, "sites": [["La", "2b", 0, 0, 0], ["Cr", "2c", "1/3", "2/3", 0.25], ["Ta", "2d", "2/3", "1/3", 0.25], ["O", "12i", 0.0095, 0.3772, 0.1461]], "relaxed_in": "r²SCAN+U (U = 1 eV on Cr)", "starting_structure": "a calculated one from the Open Quantum Materials Database"}, "ground_state": {"method": "r²SCAN+U", "program": "dft", "energy_above_hull_meV_per_atom": 64, "magnetic_order": "ferromagnetic"}, "notes_on_the_results": {"notes": ["The remaining notes are on the crystal's structure and ground state.", "The electrons with a U may settle in several states, and this is the lowest that a search found in this cell.", "In our tests on oxides of tetravalent or pentavalent Cr, so narrow a gap in r²SCAN with a U was typically a quarter of HSE06's. So it may be several times too narrow, though the only one that we could set against measurement was too wide."]}, "run_times": {"this_property": ["r²SCAN+U single point with electric field gradients (18 atoms, 196 k-points, spin-polarised): 15 s on 16 vCPUs (AMD EPYC)."]}}